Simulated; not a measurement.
{"formula": "Mg4Ag2In3", "space_group": "P-1", "property": "plasma frequency and Fermi velocity", "method": {"name": "r²SCAN", "program": "The DFT code and BoltzTraP2 26.3.1", "known_error": "In our tests on 28 metals, its plasma frequencies missed the measured ones by 13% in the median and were mostly too high, most of all in the magnets Fe and FeSn, at 1.7 and 2.6 times the measured."}, "notes": ["BoltzTraP2 interpolated the bands from 13232 irreducible k-points. The sums over the Fermi surface are at 300 K, without spin–orbit coupling. The plasma frequency is Drude's, unscreened. All electrons are taken to have one mean free path λ, which isn't calculated. Correlations that make electrons heavier are left out.", "The remaining notes are on the crystal's structure and ground state.", "The crystal's structure is within 0.1 Å of space group C2/m."], "values": {"plasma_frequency_eV": 6.82, "rms_fermi_velocity_1e5_m_per_s": 10.4, "resistivity_times_mean_free_path_1e-16_ohm_m2": 11.8, "lowest_plasma_frequency_eV": 6.19, "highest_plasma_frequency_eV": 7.32, "resistivity_times_mean_free_path_along_best_axis_1e-16_ohm_m2": 10.7, "resistivity_times_mean_free_path_along_worst_axis_1e-16_ohm_m2": 13.9}, "structure": {"cell": {"a": 4.377, "b": 5.308, "c": 9.218, "alpha": 104.82, "beta": 90.1, "gamma": 114.08}, "sites": [["Mg", "2i", 0.0017, 0.005, 0.3252], ["Mg", "2i", 0.3313, 0.6627, 0.1078], ["Ag", "2i", 0.3313, 0.6612, 0.7813], ["In", "1a", 0, 0, 0], ["In", "2i", 0.3324, 0.6666, 0.4411]], "relaxed_in": "r²SCAN", "starting_structure": "a calculated one from the Alexandria database"}, "ground_state": {"method": "r²SCAN", "program": "dft", "energy_above_hull_meV_per_atom": 53, "magnetic_order": "none"}, "notes_on_the_results": {"notes": ["The plasma frequency is 7.32 eV at 6° from a, 6.89 at 26° from b and 6.19 at 19° from the normal to the ab plane, with a root mean square of 6.82. On their own k-mesh, these sums have 0.35 states per eV and atom at the Fermi level.", "The resistivity times λ is 10.7 × 10⁻¹⁶ Ω m² at 10° from a, 11.4 at 17° from b and 13.9 at 10° from the normal to the ab plane, with a harmonic mean of 11.8."]}, "run_times": {"this_property": ["r²SCAN single point with band energies, 18 runs (9 atoms, 280 k-points): from 17 s (bands at 218 k-points) to 82 s (bands at 1,500 k-points) on 16 vCPUs (AMD EPYC), summing to 9.8 min.", "BoltzTraP2, band interpolation and Boltzmann transport, 3 runs (9 atoms, 7 bands): from 15 s (218 irreducible k-points) to 26 s (1,607 irreducible k-points) on 4 vCPUs (AMD EPYC), summing to 60 s.", "BoltzTraP2, band interpolation and Boltzmann transport, 2 runs (9 atoms, 7 bands): 68 s (4,501 irreducible k-points) and 7.7 min (13,232 irreducible k-points) on 32 vCPUs.", "Together these used 7.4 vCPU-hours."]}}